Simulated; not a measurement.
{"formula": "Na2Zn2Si2O7", "space_group": "Ama2", "property": "phonon spectrum", "method": {"name": "harmonic phonons by finite displacements in r²SCAN", "program": "The DFT code for the forces and phonopy 4.13 for the interpolation, with our own scripts for the force constants and sums", "known_error": "In our tests of r²SCAN on insulators without moments, the highest optical frequency at Γ, without any longitudinal shift, was typically 1.3% from the measured one (91 crystals) and the entropy at 298 K 1.2% (62), with nine in ten within about 6 and 4%, but one soft polar mode was 30% too low."}, "notes": ["The force constants are from frozen waves at 6 distinct wavevectors, on a superlattice that is at least 10 Å across.", "The LO–TO splitting is from Born charges and ε∞ found by perturbation theory with r²SCAN.", "The optical frequencies at Γ are without the shift of the longitudinal modes.", "The sums over the modes are given whether or not the crystal survives to each temperature, and leave out anharmonicity and thermal expansion.", "An instability between the calculated wavevectors could be missed, as could a weak one to a uniform strain.", "The Debye temperature is that of a Debye spectrum with the same mean frequency, and can lie far from the usual one, which rests on the sound waves.", "The dispersion's lines are in the reciprocal axes of the conventional cell, and run from Γ up to the wave that doubles the primitive cell. A point with * is interpolated, which is least sure for the lowest branches, and can make a real mode imaginary. At ζ = 0 the longitudinal modes have their shift for that direction.", "Wavevectors q are in the reciprocal axes of the conventional cell. After ≡ comes the shortest equivalent one.", "The remaining notes are on the crystal's structure and ground state.", "The gap in r²SCAN is typically 20 to 30% too narrow, by our tests."], "values": {"has_imaginary_modes": false, "highest_frequency_cm-1": 1046, "optical_frequencies_at_gamma_cm-1": [65, 65, 73, 77, 79, 101, 125, 133, 134, 142, 143, 144, 146, 148, 161, 164, 181, 187, 188, 191, 201, 202, 204, 207, 218, 227, 231, 236, 247, 265, 273, 285, 296, 309, 309, 310, 312, 345, 348, 358, 364, 374, 385, 416, 424, 441, 463, 478, 493, 502, 503, 524, 525, 549, 557, 559, 560, 574, 583, 694, 694, 837, 873, 894, 907, 915, 928, 943, 950, 954, 962, 966, 966, 970, 1022], "highest_longitudinal_frequency_at_gamma_cm-1": 1046, "frequencies_at_zone_boundary_cm-1": {"q = (1/2, 0, 0)": [37, 37, 39, 39, 77, 77, 80, 80, 98, 98, 133, 133, 140, 140, 145, 145, 158, 158, 171, 171, 192, 192, 198, 198, 206, 206, 218, 218, 231, 231, 242, 242, 273, 273, 296, 296, 309, 309, 311, 311, 346, 346, 364, 364, 378, 378, 429, 429, 459, 459, 478, 478, 511, 511, 528, 528, 554, 554, 568, 568, 584, 584, 694, 694, 874, 874, 899, 899, 924, 924, 947, 947, 962, 962, 966, 966, 1022, 1022], "q = (0, 0, 1) ≡ (0, 1, 0)": [74, 79, 87, 99, 106, 108, 110, 115, 119, 128, 133, 139, 139, 142, 153, 153, 157, 168, 170, 172, 185, 186, 187, 193, 198, 202, 203, 206, 225, 225, 234, 247, 256, 275, 282, 283, 287, 300, 305, 312, 340, 343, 343, 363, 385, 388, 396, 428, 446, 471, 473, 475, 503, 507, 527, 539, 545, 555, 557, 566, 574, 586, 701, 711, 841, 852, 894, 901, 927, 932, 947, 951, 954, 956, 991, 1002, 1022, 1037], "q = (1/2, 0, 1) ≡ (1/2, 1, 0)": [78, 78, 84, 84, 110, 110, 119, 119, 123, 123, 136, 136, 144, 144, 150, 150, 160, 160, 169, 169, 178, 178, 196, 196, 206, 206, 206, 206, 221, 221, 242, 242, 266, 266, 280, 280, 296, 296, 305, 305, 340, 340, 354, 354, 387, 387, 414, 414, 458, 458, 471, 471, 510, 510, 531, 531, 554, 554, 557, 557, 581, 581, 706, 706, 846, 846, 897, 897, 930, 930, 950, 950, 953, 953, 995, 995, 1031, 1031], "q = (0, 1/2, 1/2)": [81, 89, 95, 95, 103, 105, 113, 115, 119, 120, 128, 135, 136, 140, 143, 152, 153, 159, 163, 171, 173, 180, 197, 199, 200, 206, 211, 218, 219, 232, 238, 240, 249, 263, 280, 288, 305, 306, 313, 325, 338, 342, 350, 360, 372, 384, 402, 415, 444, 454, 489, 492, 494, 497, 528, 541, 553, 555, 565, 568, 579, 584, 694, 704, 842, 845, 887, 899, 927, 947, 949, 959, 963, 971, 979, 998, 1014, 1034], "q = (1/2, 1/2, 1/2)": [83, 90, 92, 93, 101, 104, 114, 115, 119, 126, 131, 133, 138, 138, 145, 145, 152, 158, 169, 170, 176, 180, 193, 199, 205, 208, 209, 210, 221, 231, 240, 246, 252, 255, 279, 291, 303, 308, 315, 319, 338, 341, 355, 360, 371, 383, 405, 415, 445, 453, 483, 488, 498, 502, 534, 536, 550, 557, 563, 570, 580, 583, 696, 702, 843, 845, 887, 897, 929, 948, 952, 953, 966, 971, 980, 995, 1018, 1032]}, "dispersion_cm-1": {"(ζ, 0, 0)": {"ζ = 0": [0, 0, 0, 65, 66, 73, 77, 79, 101, 125, 133, 134, 142, 143, 144, 146, 148, 164, 164, 181, 187, 188, 191, 202, 204, 207, 218, 222, 229, 231, 236, 247, 273, 274, 285, 306, 309, 309, 310, 312, 345, 350, 358, 364, 374, 385, 424, 440, 441, 463, 478, 493, 502, 512, 524, 534, 549, 559, 560, 574, 583, 584, 694, 694, 873, 874, 894, 907, 915, 932, 943, 950, 962, 963, 966, 966, 1022, 1022], "ζ = 1/4*": [18, 20, 42, 55, 56, 77, 77, 85, 100, 116, 132, 134, 140, 142, 143, 146, 151, 163, 166, 179, 187, 189, 194, 204, 205, 208, 211, 225, 229, 231, 238, 246, 273, 274, 288, 303, 309, 309, 311, 312, 345, 348, 361, 364, 375, 382, 425, 434, 450, 463, 477, 485, 507, 512, 525, 532, 551, 557, 563, 573, 583, 584, 694, 694, 873, 874, 895, 904, 919, 930, 945, 949, 962, 963, 966, 966, 1022, 1022], "ζ = 1/2": [37, 37, 39, 39, 77, 77, 80, 80, 98, 98, 133, 133, 140, 140, 145, 145, 158, 158, 171, 171, 192, 192, 198, 198, 206, 206, 218, 218, 231, 231, 242, 242, 273, 273, 296, 296, 309, 309, 311, 311, 346, 346, 364, 364, 378, 378, 429, 429, 459, 459, 478, 478, 511, 511, 528, 528, 554, 554, 568, 568, 584, 584, 694, 694, 874, 874, 899, 899, 924, 924, 947, 947, 962, 962, 966, 966, 1022, 1022]}, "(0, ζ, 0)": {"ζ = 0": [0, 0, 0, 65, 65, 73, 77, 82, 101, 126, 133, 142, 143, 144, 144, 148, 154, 161, 164, 181, 188, 191, 195, 201, 204, 207, 212, 218, 227, 231, 236, 252, 265, 281, 285, 296, 309, 310, 312, 325, 345, 348, 358, 364, 374, 385, 416, 424, 441, 478, 481, 494, 502, 503, 524, 525, 549, 557, 560, 568, 574, 585, 694, 704, 837, 873, 894, 914, 915, 928, 943, 954, 959, 962, 966, 970, 1022, 1046], "ζ = 1/2*": [43, 57, 78, 86, 93, 96, 102, 109, 112, 118, 126, 129, 138, 144, 148, 149, 152, 166, 177, 178, 182, 188, 194, 198, 205, 210, 212, 212, 218, 223, 234, 247, 264, 278, 282, 295, 300, 302, 305, 312, 343, 348, 350, 363, 380, 386, 402, 431, 444, 474, 476, 484, 500, 509, 527, 529, 547, 554, 562, 566, 574, 585, 695, 709, 839, 858, 892, 902, 920, 931, 949, 950, 957, 961, 982, 992, 1020, 1041], "ζ = 1": [74, 79, 87, 99, 106, 108, 110, 115, 119, 128, 133, 139, 139, 142, 153, 153, 157, 168, 170, 172, 185, 186, 187, 193, 198, 202, 203, 206, 225, 225, 234, 247, 256, 275, 282, 283, 287, 300, 305, 312, 340, 343, 343, 363, 385, 388, 396, 428, 446, 471, 473, 475, 503, 507, 527, 539, 545, 555, 557, 566, 574, 586, 701, 711, 841, 852, 894, 901, 927, 932, 947, 951, 954, 956, 991, 1002, 1022, 1037]}, "(0, 0, ζ)": {"ζ = 0": [0, 0, 0, 65, 65, 74, 77, 79, 101, 125, 133, 134, 142, 144, 145, 146, 148, 161, 164, 181, 187, 188, 191, 201, 202, 204, 207, 225, 227, 231, 247, 265, 273, 276, 285, 296, 309, 310, 312, 320, 345, 348, 358, 364, 378, 385, 416, 424, 445, 463, 485, 493, 502, 503, 524, 525, 549, 557, 559, 560, 583, 601, 694, 697, 837, 873, 901, 907, 915, 928, 948, 950, 954, 962, 966, 970, 1022, 1042], "ζ = 1/2*": [88, 89, 97, 102, 104, 107, 107, 109, 115, 117, 129, 135, 136, 139, 143, 146, 151, 160, 166, 167, 178, 180, 184, 197, 204, 205, 208, 218, 225, 229, 230, 239, 246, 262, 292, 299, 299, 299, 324, 324, 339, 342, 355, 360, 376, 380, 405, 412, 447, 448, 487, 489, 490, 496, 530, 543, 554, 556, 559, 569, 579, 589, 696, 704, 842, 846, 893, 894, 934, 944, 950, 955, 960, 970, 994, 1004, 1008, 1022], "ζ = 1": [74, 79, 87, 99, 106, 108, 110, 115, 119, 128, 133, 139, 139, 142, 153, 153, 157, 168, 170, 172, 185, 186, 187, 193, 198, 202, 203, 206, 225, 225, 234, 247, 256, 275, 282, 283, 287, 300, 305, 312, 340, 343, 343, 363, 385, 388, 396, 428, 446, 471, 473, 475, 503, 507, 527, 539, 545, 555, 557, 566, 574, 586, 701, 711, 841, 852, 894, 901, 927, 932, 947, 951, 954, 956, 991, 1002, 1022, 1037]}}, "density_of_states": {"bin_width_cm-1": 100, "percent_of_modes": [7, 25, 16, 12, 9, 12, 1, 1, 5, 10, 3]}, "mean_frequency_cm-1": 413, "mean_frequency_by_element_cm-1": {"Na": 182, "Zn": 188, "Si": 589, "O": 493}, "debye_temperature_of_the_mean_frequency_K": 793, "widest_gap_cm-1": 126, "branch_groups": [{"branches": 40, "range_cm-1": [0, 325], "kinetic_energy_percent": {"O": 35, "Na": 30, "Zn": 26}}, {"branches": 6, "range_cm-1": [338, 388], "kinetic_energy_percent": {"O": 77, "Zn": 13}}, {"branches": 8, "range_cm-1": [396, 512], "kinetic_energy_percent": {"O": 80, "Si": 16}}, {"branches": 8, "range_cm-1": [523, 601], "kinetic_energy_percent": {"O": 78, "Si": 17}}, {"branches": 2, "range_cm-1": [691, 711], "kinetic_energy_percent": {"O": 58, "Si": 41}}, {"branches": 2, "range_cm-1": [837, 874], "kinetic_energy_percent": {"O": 82, "Si": 17}}, {"branches": 12, "range_cm-1": [887, 1046], "kinetic_energy_percent": {"O": 66, "Si": 34}}], "zero_point_energy_meV_per_atom": 76.8, "vibrational_free_energy_meV_per_atom": {"50 K": 77, "100 K": 75, "200 K": 66, "298 K": 50, "600 K": -34, "1000 K": -199}, "vibrational_entropy_J_per_K_mol_atoms": {"50 K": 1.2, "100 K": 5.0, "200 K": 12.7, "298 K": 19.1, "600 K": 33.3, "1000 K": 45.2}, "isochoric_heat_capacity_J_per_K_mol_atoms": {"50 K": 3.0, "100 K": 8.0, "200 K": 14.3, "298 K": 17.8, "600 K": 22.4, "1000 K": 23.9}, "isochoric_specific_heat_at_298_K_J_per_g_K": 0.672, "mean_on_site_force_constant_N_per_m": {"Na": 51, "Zn": 193, "Si": 742, "O": 305}, "rms_displacement_along_one_axis_at_298_K_Å": {"Na": 0.123, "Zn": 0.088, "Si": 0.073, "O": 0.094}, "rms_displacement_along_one_axis_at_0_K_Å": {"Na": 0.068, "Zn": 0.043, "Si": 0.042, "O": 0.058}, "rms_displacement_by_axis_at_298_K_Å": {"Na": {"a": 0.115, "b": 0.139, "c": 0.114}, "Zn": {"a": 0.092, "b": 0.085, "c": 0.085}, "Si": {"a": 0.069, "b": 0.078, "c": 0.072}, "O": {"a": 0.096, "b": 0.098, "c": 0.089}}}, "structure": {"cell": {"a": 13.634, "b": 9.2, "c": 5.089}, "sites": [["Na", "4a", 0, 0, 0], ["Na", "4b", 0.25, 0.0361, 0.0139], ["Zn", "8c", 0.0801, 0.2141, 0.5474], ["Si", "8c", 0.1403, 0.3787, 0.0407], ["O", "4b", 0.25, 0.312, 0.1173], ["O", "8c", 0.0625, 0.2636, 0.1735], ["O", "8c", 0.1271, 0.3875, 0.7266], ["O", "8c", 0.1285, 0.036, 0.6785]], "relaxed_in": "r²SCAN", "starting_structure": "a calculated one from the Materials Project"}, "ground_state": {"method": "r²SCAN", "program": "dft", "energy_above_hull_meV_per_atom": 0, "magnetic_order": "none"}, "notes_on_the_results": {"notes": ["The zone's boundary is listed only where a wave doubles the cell. The softest mode there has 38% of its kinetic energy on Zn, 33% on O, 15% on Si and 13% on Na, and moves the atoms mostly along b."]}, "run_times": {"this_property": ["r²SCAN single point, 184 runs: from 10 s (26 atoms, 64 k-points) to 34 s (52 atoms, 32 k-points) on 16 vCPUs (AMD EPYC), summing to 63 min.", "r²SCAN DFPT permittivity and Born charges with their ground state (26 atoms, 30 k-points, further k-points of its own for the field's response): 19 s on 16 vCPUs (AMD EPYC).", "phonopy, phonon spectrum and thermal properties from given force constants (26 atoms): 18 s on 4 vCPUs (Intel Xeon).", "phonopy, phonon density of states from given force constants (26 atoms): 6 s on 4 vCPUs (Intel Xeon).", "phonopy, phonon dispersion from given force constants (26 atoms): 2 s on 4 vCPUs (Intel Xeon).", "Together these used 17 vCPU-hours."]}}